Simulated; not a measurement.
{"formula": "Bi2NiMnO6", "space_group": "C2/c", "property": "surface energy and band edges", "of": {"face": "(1 1 0)", "terminations": ["O, with Bi at 0.10 Å beneath it as cut", "Mn, with O at 0.58 Å beneath it as cut"]}, "method": {"name": "r²SCAN+U (U = 2.4 eV on Ni and 1.7 eV on Mn) on a slab", "program": "dft"}, "notes": ["The cut breaks 5.9 Mn–O (1.90 to 1.94 Å), 4.0 Bi–O (2.62 Å) and 4.0 Ni–O (2.08 Å) bonds per nm², besides 7.9 Bi–O (2.73 to 2.98 Å) contacts, for the two new faces together.", "The slab's two sides differ, so its energy and stress are their means, and any pair of numbers is in the order of the terminations.", "With a U, the d or f electrons at a face may have several states, and no other was sought.", "The slab is bare and stoichiometric. A learned potential (PET-OMat) chose its cut.", "The values leave out spin–orbit coupling.", "The remaining notes are on the crystal's structure and ground state.", "In our tests on oxides, the gap in r²SCAN with a U missed measured ones by 0.5 eV on average, and was about as often too wide as too narrow.", "r²SCAN+U can choose the wrong magnetic order, or give one to a crystal that really has none."], "caution": "Some of these results are doubtful; see the notes after them.", "structure": {"cell": {"a": 9.479, "b": 5.432, "c": 9.583, "beta": 107.8}, "sites": [["Bi", "8f", 0.1324, 0.2206, 0.6248], ["Ni", "4e", 0, 0.2379, 0.25], ["Mn", "4c", 0.25, 0.25, 0], ["O", "8f", 0.0912, 0.1938, 0.0819], ["O", "8f", 0.1512, 0.0382, 0.8426], ["O", "8f", 0.1604, 0.4648, 0.3862]], "relaxed_in": "r²SCAN+U (U = 2.4 eV on Ni and 1.7 eV on Mn)", "starting_structure": "a calculated one from the Materials Project", "slab": {"atoms": 100, "thickness_A": 23.3, "surface_cell": {"a": 5.46, "b": 9.58, "gamma": 105.4}}}, "values": {"mean_surface_energy_J_per_m2": null, "ionisation_energy_eV": null, "electron_affinity_eV": null}, "ground_state": {"method": "r²SCAN+U", "program": "dft", "energy_above_hull_meV_per_atom": 15, "magnetic_order": "ferromagnetic"}, "notes_on_the_results": {"notes": ["As cut, the slab has an electric field inside, from a polar cut or from charge that passes between its sides, and it wasn't relaxed. Another termination of this face needn't have one. Such a field tilts a slab's levels, and makes its energy depend on its thickness. So its figures are unreliable, and none is given as a value.", "The remaining notes are on the crystal's structure and ground state.", "The crystal's relaxation began in space group C2 with 20 atoms in the primitive cell, and ended within 0.03 Å of the higher symmetry of space group C2/c.", "The gap depends on the magnetic order: on the k-points of the final runs in r²SCAN+U, an order with opposed spins at +13.3 meV per Ni or Mn atom has a gap about 0.3 eV wider than the given order's."], "on_the_method": {"known_error": "None applies, since it gives no value."}}, "run_times": {"this_property": ["The learned potential PET-OMat, first guess at the structure, which DFT may not use (20 atoms): 10 s on 4 vCPUs (Intel Xeon).", "The learned potential PET-OMat, screening and relaxations of candidate slabs, 3 runs (at most 96 atoms): from 91 s (1 face) to 6.4 min (15 faces) on 16 vCPUs (AMD EPYC), summing to 9.9 min.", "r²SCAN+U relaxation in a fixed cell, 7 runs (spin-polarised, cell with vacuum): from 2.4 min (60 atoms, 6 k-points, 10 steps) to 8.5 min (80 atoms, 6 k-points, 7 steps) on 16 vCPUs, summing to 35 min.", "r²SCAN+U relaxation in a fixed cell (100 atoms, 6 k-points, spin-polarised, cell with vacuum, 5 steps): 9 s on one H100 GPU.", "r²SCAN+U relaxation in a fixed cell (100 atoms, 28 k-points, spin-polarised, cell with vacuum, 9 steps): 16 min on 32 vCPUs (AMD EPYC).", "r²SCAN+U single point, 3 runs (spin-polarised): from 53 s (20 atoms, 56 k-points) to 7.0 min (60 atoms, 8 k-points, cell with vacuum) on 4 vCPUs, summing to 10 min.", "r²SCAN+U single point (100 atoms, 8 k-points, spin-polarised, cell with vacuum): 7 s on one H100 GPU.", "r²SCAN+U single point, 10 runs (spin-polarised): from 18 s (20 atoms, 72 k-points) to 8.2 min (60 atoms, 60 k-points, cell with vacuum) on 16 vCPUs (AMD EPYC), summing to 35 min.", "r²SCAN+U single point (100 atoms, 60 k-points, spin-polarised, cell with vacuum): 16 min on 32 vCPUs (AMD EPYC).", "r²SCAN+U single point with band energies, 3 runs (spin-polarised, cell with vacuum): from 6.7 min (100 atoms, 8 k-points, bands at 22 k-points) to 10 min (120 atoms, 12 k-points, bands at 18 k-points) on 16 vCPUs, summing to 26 min.", "r²SCAN+U single point with band energies (20 atoms, 32 k-points, bands at 1 k-point, spin-polarised): 19 s on 4 vCPUs (Intel Xeon 6975P-C).", "HSE06 single point with band energies (20 atoms, 32 k-points, bands at 1 k-point, spin-polarised): 1.8 min on 16 vCPUs (Intel Xeon).", "HSE06 single point, unfinished (60 atoms, 6 k-points, spin-polarised, cell with vacuum): 6.3 h on 16 vCPUs (AMD EPYC).", "r²SCAN+U single point, 2 runs (spin-polarised, cell with vacuum): 85 s (60 atoms, 12 k-points) and 21 min (100 atoms, 60 k-points) on 16 vCPUs (AMD EPYC).", "r²SCAN+U single point with band energies (100 atoms, 60 k-points, bands at 22 k-points, spin-polarised, cell with vacuum): 23 min on 16 vCPUs (AMD EPYC).", "HSE06 single point, unfinished (60 atoms, 12 k-points, spin-polarised, cell with vacuum): 10 h on 16 vCPUs (AMD EPYC).", "Together these used 319 vCPU-hours and 16 s of an H100.", "These runs were for 5 cuts of its faces together."]}}